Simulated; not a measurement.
{"formula": "CsPrSiTe4", "space_group": "P2_1/m", "property": "orbital make-up of the electronic states", "method": {"name": "r²SCAN+rVV10, with Löwdin's projections of the states", "program": "our DFT code", "known_error": "In our tests on 61 crystals, our DFT code and VASP agreed within 0.05 eV on a centre and 1 point on a share nine times in ten, but another choice of orbitals often changes a share by 10 to 60% of itself, and typically moves a centre by 0.1 eV, or by 0.3 for an early metal's d and 0.7 for a metal's p."}, "notes": ["Our DFT code projects the states on free atoms' orbitals, made orthogonal by Löwdin's method, and our own script averages over energy, so counts and shares are approximate.", "A shell's centre is the mean energy of the middle 80% of its filled states, over all its element's atoms, and its marks are the means around their 10% and 90% points. Its count includes its share of the bonds, so a formally empty shell has one too.", "Energies are from the valence-band top, and states are counted down to −17 eV. A shell may have gaps between its marks, so its centre is a mean and needn't be a level. Weight in a distant band can pull a mark far out, and the centre too.", "The shares of the highest filled and the lowest empty state are means over any states that are degenerate with them. Those within 0.3 eV can differ, since a flatter band nearby can outweigh that state.", "The rest of the states lies in shells that aren't named, such as most elements' outer s, or in no orbital, as between the atoms. Most metals' empty p shells aren't projected on, so their neighbours' counts and shares take in part of that weight.", "The empty d shell of Cs isn't projected on, so the other atoms' shares take in part of that weight.", "The d shell of Pr is wide enough to take in part of the neighbours' states, so its weight in the filled states can be too high.", "These states are calculated without spin–orbit coupling, which would split Cs 5p and Te 5p.", "The remaining notes are on the crystal's structure and ground state.", "Pr is calculated as trivalent, with its 4f electrons held in the core, so their moment and levels are left out. Its PAW file is pslibrary's, regenerated with an added f projector that was set by agreement with VASP.", "The gap in r²SCAN+rVV10 is typically 20 to 30% too narrow, by our tests.", "With spin–orbit coupling a gap in r²SCAN+rVV10 is usually too narrow, so it needn't be nearer the real one than the gap without.", "The ground state's values with spin–orbit coupling are our DFT code's without it, plus the changes that VASP finds in r²SCAN, since our DFT code can't add it with our PAW files that hold 4f electrons in the core."], "caution": "The crystal's structure or ground state is in some doubt; see the notes after the results.", "structure": {"cell": {"a": 7.182, "b": 7.59, "c": 10.286, "beta": 110.02}, "sites": [["Cs", "2e", 0.2454, 0.25, 0.0601], ["Pr", "2e", 0.2321, 0.25, 0.5519], ["Si", "2e", 0.7955, 0.25, 0.6766], ["Te", "2e", 0.5832, 0.25, 0.4267], ["Te", "2e", 0.6053, 0.25, 0.8383], ["Te", "4f", 0.0257, 0.5095, 0.7146]], "relaxed_in": "r²SCAN+rVV10", "starting_structure": "a calculated one from the Alexandria database"}, "values": {"filled_shells": {"Cs 5p": {"electrons_per_atom": 6.0, "centre_eV": -8.62, "lower_mark_eV": -8.7, "upper_mark_eV": -8.5}, "Pr 5d": {"electrons_per_atom": 1.9, "centre_eV": null, "lower_mark_eV": null, "upper_mark_eV": -0.9}, "Si 3p": {"electrons_per_atom": 2.5, "centre_eV": null, "lower_mark_eV": null, "upper_mark_eV": -2.5}, "Te 5s": {"electrons_per_atom": 1.8, "centre_eV": -10.54, "lower_mark_eV": -12.0, "upper_mark_eV": -6.4}, "Te 5p": {"electrons_per_atom": 4.5, "centre_eV": -1.97, "lower_mark_eV": -4.4, "upper_mark_eV": -0.7}}, "shares_within_0.3_eV_of_the_valence_band_top_percent": {"Te 5p": 95, "Pr 5d": 2, "the rest": 2}, "shares_within_0.3_eV_of_the_conduction_band_bottom_percent": {"Pr 5d": 42, "Te 5p": 26, "Si 3p": 2, "Te 5s": 1, "the rest": 29}, "shares_of_the_highest_filled_state_percent": {"Te 5p": 95, "Pr 5d": 2, "Si 3p": 1, "the rest": 2}, "shares_of_the_lowest_empty_state_percent": {"Pr 5d": 32, "Te 5p": 31, "Te 5s": 1, "Si 3p": 1, "the rest": 35}}, "ground_state": {"method": "r²SCAN+rVV10", "program": "our DFT code", "energy_above_hull_meV_per_atom": 0, "magnetic_order_without_4f_moments": "none"}, "notes_on_the_results": {"notes": ["Part of Pr 5d lies far down, among the s bands, which pull its lower mark down to −8.4 eV, and can pull its centre too, which comes out at −2.36 eV, so neither is given as a value.", "Part of Si 3p lies far down, among the s bands, which pull its lower mark down to −10.7 eV, and can pull its centre too, which comes out at −5.09 eV, so neither is given as a value.", "The highest energy at which Cs 5p holds most of the states is −8.50 eV, and the next band begins 1.45 eV above that.", "The remaining notes are on the crystal's structure and ground state.", "The ground state's band edges weren't searched for again with spin–orbit coupling, so its gap with that may be too wide."]}, "run_times": {"this_property": ["Our DFT code, r²SCAN+rVV10 single point with density of states (14 atoms, 48 k-points, 432-point k-mesh for the density of states): 71 s on 16 vCPUs (Intel Xeon)."]}}